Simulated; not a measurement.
{"material": "Pbam Y₄C₅(010) on P6₄22 TaSi₂(10-10)", "family": "joints between two conductors", "design": {"substrate": "TaSi2", "film": "Y4C5", "fit": 1}, "method": "One abrupt interface between two stoichiometric slabs in vacuum, at 0 K, with the film strained to the substrate. Indices are on the axes of each space group's standard setting. Each crystal was relaxed beforehand in r²SCAN+rVV10 in VASP. The learned potential PET-MAD ranked its faces and endings, and with D3 chose the arrangement, and but for magnetic metals and some other magnets set the film's thinning and inner displacements and each slab's far face, which DFT holds as they are. r²SCAN+rVV10 in our DFT code (PAW, 480 eV, dipole correction) relaxed up to 6 Å on each side of the interface, and the same atoms of each slab alone, for up to three pairs of endings. The values are those of the pair with the highest work of separation less the cost of its two cuts, which is the potential's less what the bare slabs gain in DFT.", "check_against_measurements": {"summary": "The works were compared with published values for 30 pairs. The 6 pairs of solid elements, whose values rest on estimated surface energies, were 0.27 J/m² off (root mean square), but the 24 of a metal on a carbide, nitride or boride, mostly measured as liquid drops and then raised by 28% (the median by which the solid metals' calculated surface energies exceed their liquids' measured surface tensions), were 1.3 J/m² too high on average, and their differences hardly beat predicting none (1.15 against 1.26 J/m²). The work functions of 41 faces, nearly all of elements, were 0.31 eV off, and 0.11 eV too low on average. Works between other compounds, and the distance, are unchecked. About a fifth of the library was added after this comparison: most of its magnets, ordered alloys and semimetals, every crystal of over 24 atoms, and those with Pr, Nd or a noble gas.", "properties": {"work of separation": {"bar": "missed, with an error in a change of 1.18 J/m², against a bar of 0.45 and 1.44 for predicting no change", "least_change_taken_as_resolved": "1.45 J/m²"}, "contact potential": {"bar": "missed, with an error in a change of 0.41 eV, against a bar of 0.30 and 0.82 for predicting no change", "least_change_taken_as_resolved": "0.45 eV"}}}, "warnings": ["Nothing tests how far the two crystals would react in time, or whether this interface could be grown. Other faces, endings or oxygen contents can give very different values."], "substrate": {"formula": "TaSi2", "space_group": "P6_422", "lattice_lengths_A": [4.767, 4.767, 6.553], "face": "(10-10)", "cells_in_the_ending": 1, "outer_planes_before_relaxing": "Ta, Si₂ at 0.7 Å, Si at 1.3 Å, Ta₂ at 2.1 Å", "on_the_relaxed_bare_face": "each element's outermost atom lies at a depth of 0.0 Å for Ta and 0.3 Å for Si", "bare_work_function_eV": 3.83}, "film": {"formula": "Y4C5", "space_group": "Pbam", "lattice_lengths_A": [6.567, 11.939, 3.661], "face": "(010)", "cells_in_the_ending": 1, "outer_planes_before_relaxing": "C, Y at 0.5 Å, C at 0.9 Å, C at 1.3 Å", "on_the_relaxed_bare_face": "each element's outermost atom lies at a depth of 0.0 Å for C and 0.3 Å for Y", "note": "The lattice lengths are the unstrained crystal's, and the bare levels the strained film's.", "bare_work_function_eV": 2.85}, "fit": "4 cells of Y₄C₅(010) on 3 of TaSi₂(10-10), with [100] along [0001], in 93.7 Å² and 153 atoms; the film is strained by −0.2% and −2.4% in the plane and +0.6% along its normal", "values": {"work_of_separation_J_per_m2": 3.28, "shortest_distance_across_A": 1.89, "contact_potential_eV": -0.98}, "standard_errors": {}, "definitions": {"work_of_separation_J_per_m2": "The energy to part the interface into two relaxed slabs, with the film still strained.", "shortest_distance_across_A": "The shortest distance between an atom of the substrate and one of the film.", "contact_potential_eV": "The film's work function less the substrate's, on the bare faces that join."}, "search": ["the learned potential PET-MAD, with D3's dispersion, relaxed 32 placings of 4 pairs of endings, and has a work of separation of 3.57 J/m² for this one", "TaSi₂ ends, before relaxing and in one cell of its face, in Ta, Si₂ at 0.7 Å, Si at 1.3 Å, Ta₂ at 2.1 Å", "Y₄C₅ ends, before relaxing and in one cell of its face, in C, Y at 0.5 Å, C at 0.9 Å, C at 1.3 Å"], "other_endings": ["in the same DFT with TaSi₂ ending in Si₂, Si at 0.7 Å, Ta₂ at 1.4 Å, Si at 2.2 Å and Y₄C₅ ending in Y, C at 0.5 Å, Y at 1.0 Å, C at 2.4 Å, which ranks 0.25 J/m² behind: contact potential −1.35 eV and work of separation 3.04 J/m², with a bare work function of 4.48 eV for TaSi₂, a bare work function of 3.13 eV for Y₄C₅ and C–Si nearest across (its joined cell's furthest atom, of Si, moved 1.09 Å)", "in the same DFT with Y₄C₅ ending in Y, C at 0.5 Å, Y at 1.0 Å, C at 2.4 Å, which ranks 0.30 J/m² behind: contact potential −0.70 eV and work of separation 2.99 J/m², with a bare work function of 3.13 eV for Y₄C₅ and C–Ta nearest across (its joined cell's furthest atom, of Si, moved 1.09 Å)"], "bonding": "shortest distance across 1.89 Å (C–Si, the film's atom first); contacts within 1.17 times their covalent radii and 0.7 Å of both atoms' shortest: C–Si 2.1 per nm² at 1.89–1.97 Å, C–Ta 6.4 per nm² at 2.09–2.26 Å, Y–Si 5.3 per nm² at 2.66–3.00 Å, Y–Ta 2.1 per nm² at 3.51–3.54 Å", "structure": {"cell_A": [[0.0, 6.553, 0.0], [-14.302, 0.0, 0.0], [0.0, 0.0, 36.0]], "symbols": "Si Si Si Ta Ta Si Si Si Ta Si Si Si Ta Ta Si Si Si Ta Si Si Si Ta Ta Si Si Si Ta Si Si Si Ta Ta Si Si Si Ta Si Si Si Ta Ta Si Si Si Ta Si Si Si Ta Ta Si Si Si Ta Si Si Si Ta Ta Si Si Si Ta Si Si Si Ta Ta Si Si Si Ta Si Si Si Ta Ta Si Si Si Ta Y C Y C Y C C Y C Y C Y C Y C C Y C Y C Y C Y C C Y C Y C Y C Y C C Y C Y C Y C Y C C Y C Y C Y C Y C C Y C Y C Y C Y C C Y C Y C Y C Y C C Y C", "substrate_atoms": 81, "positions_from_the_learned_potential_A": [[-6.13, 6.34, 6.54], [-8.16, 2.4, 6.54], [-4.77, 4.37, 6.97], [-8.4, 0.01, 7.69], [-5.9, 2.18, 7.7], [-7.15, 4.37, 8.32], [-8.26, 2.17, 9.12], [-6.04, 0.02, 9.13], [-9.54, 4.37, 9.74], [-8.3, 6.53, 10.4], [-6.01, 2.2, 10.4], [-7.15, 4.37, 11.01], [-5.96, 0.0, 11.78], [-8.34, 2.18, 11.78], [-9.54, 4.36, 12.54], [-5.9, 2.2, 13.17], [-8.4, 6.55, 13.19], [-7.16, 4.35, 13.84], [-5.89, 0.02, 14.4], [-8.4, 2.17, 14.51], [-4.76, 4.36, 15.08], [-8.35, 6.54, 15.89], [-5.92, 2.19, 15.84], [-7.16, 4.36, 16.72], [-8.08, 2.27, 17.31], [-5.92, 6.38, 16.86], [-9.85, 4.21, 17.98], [-1.36, 6.34, 6.54], [-3.39, 2.4, 6.54], [-0.0, 4.37, 6.97], [-3.64, 0.01, 7.69], [-1.13, 2.18, 7.7], [-2.38, 4.37, 8.32], [-3.49, 2.17, 9.12], [-1.27, 0.02, 9.13], [-4.77, 4.37, 9.74], [-3.53, 6.53, 10.4], [-1.24, 2.2, 10.4], [-2.39, 4.37, 11.01], [-1.19, 0.0, 11.78], [-3.58, 2.18, 11.78], [-4.78, 4.37, 12.51], [-1.13, 2.19, 13.15], [-3.63, 6.55, 13.16], [-2.39, 4.36, 13.8], [-1.13, 0.01, 14.41], [-3.63, 2.18, 14.45], [-0.02, 4.37, 15.07], [-3.55, 6.53, 15.82], [-1.24, 2.2, 15.8], [-2.36, 4.36, 16.68], [-3.58, 2.2, 17.2], [-1.11, 6.49, 16.92], [-4.58, 4.44, 17.96], [-10.9, 6.34, 6.54], [-12.93, 2.4, 6.54], [-9.54, 4.37, 6.97], [-13.17, 0.01, 7.69], [-10.66, 2.18, 7.7], [-11.92, 4.37, 8.32], [-13.03, 2.17, 9.12], [-10.8, 0.02, 9.13], [-0.0, 4.37, 9.74], [-13.06, 6.53, 10.4], [-10.77, 2.2, 10.4], [-11.92, 4.37, 11.01], [-10.73, 0.0, 11.78], [-13.11, 2.18, 11.78], [-14.3, 4.37, 12.5], [-10.66, 2.19, 13.2], [-13.16, 6.55, 13.16], [-11.93, 4.36, 13.83], [-10.67, 6.55, 14.46], [-13.17, 2.19, 14.47], [-9.55, 4.35, 15.14], [-13.1, 0.0, 15.82], [-10.74, 2.19, 15.92], [-12.07, 4.33, 16.73], [-13.29, 2.23, 17.15], [-10.74, 6.42, 16.99], [-0.09, 4.39, 17.95], [-10.89, 4.5, 29.46], [-9.1, 5.99, 28.95], [-10.89, 1.1, 28.56], [-10.89, 3.51, 27.24], [-9.1, 5.36, 26.63], [-10.88, 0.48, 26.28], [-10.89, 3.71, 25.92], [-9.1, 2.09, 25.45], [-10.89, 0.18, 24.98], [-10.9, 4.41, 23.64], [-9.14, 2.78, 23.14], [-10.91, 1.19, 22.54], [-10.86, 5.54, 21.01], [-9.03, 3.68, 20.94], [-10.91, 1.95, 20.22], [-10.58, 5.16, 19.77], [-9.13, 0.53, 19.29], [-10.6, 2.7, 19.18], [-0.16, 4.5, 29.46], [-12.68, 5.99, 28.95], [-0.16, 1.1, 28.56], [-0.16, 3.51, 27.24], [-12.67, 5.36, 26.63], [-0.16, 0.48, 26.28], [-0.16, 3.71, 25.92], [-12.67, 2.09, 25.45], [-0.16, 0.18, 24.98], [-0.16, 4.43, 23.58], [-12.67, 2.82, 23.04], [-0.16, 1.22, 22.5], [-0.16, 5.48, 21.18], [-12.62, 3.64, 20.68], [-0.14, 1.86, 20.17], [-0.15, 5.22, 19.86], [-12.62, 0.3, 19.31], [-0.1, 2.64, 19.08], [-3.74, 4.5, 29.46], [-1.95, 5.99, 28.95], [-3.74, 1.1, 28.56], [-3.73, 3.51, 27.24], [-1.94, 5.36, 26.63], [-3.73, 0.48, 26.28], [-3.74, 3.71, 25.92], [-1.95, 2.09, 25.45], [-3.74, 0.18, 24.98], [-3.73, 4.44, 23.6], [-1.94, 2.84, 23.05], [-3.73, 1.24, 22.51], [-3.77, 5.54, 21.09], [-1.97, 3.65, 20.65], [-3.73, 2.05, 20.28], [-4.01, 5.3, 19.79], [-2.08, 0.35, 19.46], [-3.94, 2.69, 19.08], [-7.31, 4.5, 29.46], [-5.52, 5.99, 28.95], [-7.31, 1.1, 28.56], [-7.31, 3.51, 27.24], [-5.52, 5.36, 26.63], [-7.31, 0.48, 26.28], [-7.31, 3.71, 25.92], [-5.52, 2.09, 25.45], [-7.31, 0.18, 24.98], [-7.31, 4.4, 23.73], [-5.52, 2.81, 23.13], [-7.3, 1.21, 22.61], [-7.3, 5.42, 21.58], [-5.57, 3.69, 20.85], [-7.38, 2.06, 20.36], [-7.31, 5.84, 20.37], [-5.52, 0.69, 19.36], [-7.47, 2.45, 19.09]], "relaxed_positions_A": [[-6.13, 6.34, 6.54], [-8.16, 2.4, 6.54], [-4.77, 4.37, 6.97], [-8.4, 0.01, 7.69], [-5.9, 2.18, 7.7], [-7.15, 4.37, 8.32], [-8.26, 2.17, 9.12], [-6.04, 0.02, 9.13], [-9.54, 4.37, 9.74], [-8.3, 6.53, 10.4], [-6.01, 2.2, 10.4], [-7.15, 4.37, 11.01], [-5.96, 0.0, 11.78], [-8.34, 2.18, 11.78], [-9.54, 4.36, 12.56], [-5.9, 2.19, 13.21], [-8.39, 6.55, 13.23], [-7.15, 4.36, 13.85], [-5.9, -0.0, 14.48], [-8.41, 2.18, 14.55], [-4.77, 4.39, 15.13], [-8.36, 6.53, 15.95], [-5.91, 2.21, 15.91], [-7.17, 4.37, 16.83], [-8.06, 2.22, 17.36], [-5.93, 6.42, 17.0], [-9.82, 4.16, 18.02], [-1.36, 6.34, 6.54], [-3.39, 2.4, 6.54], [-0.0, 4.37, 6.97], [-3.64, 0.01, 7.69], [-1.13, 2.18, 7.7], [-2.38, 4.37, 8.32], [-3.49, 2.17, 9.12], [-1.27, 0.02, 9.13], [-4.77, 4.37, 9.74], [-3.53, 6.53, 10.4], [-1.24, 2.2, 10.4], [-2.39, 4.37, 11.01], [-1.19, 0.0, 11.78], [-3.58, 2.18, 11.78], [-4.77, 4.37, 12.54], [-1.14, 2.19, 13.19], [-3.63, 6.56, 13.19], [-2.38, 4.38, 13.84], [-1.13, 0.01, 14.46], [-3.63, 2.2, 14.49], [-0.01, 4.38, 15.12], [-3.55, 6.54, 15.87], [-1.23, 2.22, 15.87], [-2.36, 4.4, 16.79], [-3.6, 2.23, 17.25], [-1.11, 6.47, 17.0], [-4.59, 4.44, 18.01], [-10.9, 6.34, 6.54], [-12.93, 2.4, 6.54], [-9.54, 4.37, 6.97], [-13.17, 0.01, 7.69], [-10.66, 2.18, 7.7], [-11.92, 4.37, 8.32], [-13.03, 2.17, 9.12], [-10.8, 0.02, 9.13], [-0.0, 4.37, 9.74], [-13.06, 6.53, 10.4], [-10.77, 2.2, 10.4], [-11.92, 4.37, 11.01], [-10.73, 0.0, 11.78], [-13.11, 2.18, 11.78], [-14.3, 4.37, 12.53], [-10.66, 2.18, 13.24], [-13.15, 6.55, 13.2], [-11.92, 4.35, 13.86], [-10.68, 6.53, 14.52], [-13.19, 2.21, 14.51], [-9.53, 4.34, 15.18], [-13.09, 0.01, 15.88], [-10.72, 2.2, 15.98], [-12.07, 4.36, 16.82], [-13.25, 2.24, 17.16], [-10.73, 6.4, 17.09], [-0.08, 4.38, 18.05], [-10.89, 4.52, 29.55], [-9.1, 6.02, 29.04], [-10.89, 1.12, 28.65], [-10.89, 3.53, 27.33], [-9.1, 5.39, 26.72], [-10.89, 0.5, 26.37], [-10.89, 3.73, 26.01], [-9.1, 2.11, 25.54], [-10.89, 0.2, 25.07], [-10.91, 4.42, 23.72], [-9.13, 2.8, 23.22], [-10.89, 1.2, 22.63], [-10.83, 5.52, 21.1], [-9.02, 3.65, 21.01], [-10.87, 1.95, 20.33], [-10.56, 5.15, 19.85], [-9.11, 0.51, 19.34], [-10.61, 2.68, 19.26], [-0.16, 4.52, 29.55], [-12.68, 6.02, 29.04], [-0.16, 1.12, 28.65], [-0.16, 3.53, 27.33], [-12.67, 5.39, 26.72], [-0.16, 0.5, 26.37], [-0.16, 3.73, 26.01], [-12.67, 2.11, 25.54], [-0.16, 0.2, 25.07], [-0.15, 4.42, 23.67], [-12.67, 2.82, 23.12], [-0.16, 1.22, 22.63], [-0.13, 5.45, 21.31], [-12.6, 3.62, 20.76], [-0.14, 1.84, 20.29], [-0.12, 5.22, 19.99], [-12.62, 0.34, 19.37], [-0.16, 2.62, 19.21], [-3.74, 4.52, 29.55], [-1.95, 6.02, 29.04], [-3.74, 1.12, 28.65], [-3.74, 3.53, 27.33], [-1.95, 5.39, 26.72], [-3.74, 0.5, 26.37], [-3.74, 3.73, 26.01], [-1.95, 2.11, 25.54], [-3.74, 0.2, 25.07], [-3.73, 4.44, 23.68], [-1.93, 2.84, 23.14], [-3.73, 1.25, 22.62], [-3.77, 5.53, 21.18], [-1.97, 3.67, 20.76], [-3.73, 2.06, 20.4], [-3.98, 5.26, 19.87], [-2.08, 0.4, 19.53], [-3.9, 2.61, 19.16], [-7.31, 4.52, 29.55], [-5.53, 6.02, 29.04], [-7.31, 1.12, 28.65], [-7.31, 3.53, 27.33], [-5.52, 5.39, 26.72], [-7.31, 0.5, 26.37], [-7.31, 3.73, 26.01], [-5.52, 2.11, 25.54], [-7.31, 0.2, 25.07], [-7.3, 4.4, 23.79], [-5.51, 2.81, 23.21], [-7.32, 1.2, 22.68], [-7.27, 5.43, 21.63], [-5.57, 3.66, 20.9], [-7.37, 2.04, 20.4], [-7.33, 5.75, 20.39], [-5.53, 0.61, 19.53], [-7.47, 2.44, 19.14]], "largest_force_eV_per_A": 0.073}, "run_times": ["structure search with the learned potential PET-MAD and D3 (153 atoms): 503 s on 16 vCPUs (AMD EPYC).", "r²SCAN+rVV10 relaxation of a slab in our DFT code, 7 runs (72 to 153 atoms): 111 to 1,342 s each on 16 vCPUs (AMD EPYC, Intel Xeon).", "r²SCAN+rVV10 single point of a slab in our DFT code, 7 runs (72 to 153 atoms): 68 to 151 s each on 16 vCPUs (AMD EPYC, Intel Xeon)."]}